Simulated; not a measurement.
{"film": "amorphous In–Ga–Zn oxide (In:Ga:Zn = 10:1:1)", "defect": "an oxygen vacancy", "method": "Plane-wave PAW DFT in VASP 6.6.1, with the potentials In_d, Ga_d_GW, Zn, O and H, at 450 eV, in a periodic amorphous cell of about 72 metal atoms, made self-consistent at the one k-point (¼, ¼, ¼). Each run begins with a rough one in PBEsol, which in a charged cell gives a BRMIX warning, as it starts from neutral atoms. Every run is a single point at a structure that r²SCAN relaxed in our DFT code, in a cell that a learned potential had quenched. A defect's structure is a minimum from a search about one site. It needn't be the lowest there, nor its charge the stable one. The cell has one defect for about 100 O, and a uniform background cancels any charge. Its O are matched to the perfect film's by the least movement, which also names any vacant site, and a distance from the defect is from the nearest of that site and its H. r²SCAN and LAK are meta-GGAs, and HSE06 is a screened hybrid. A shift is a core electron's binding energy, as XPS sees it, less its element's mean in the perfect cell. An initial-state shift has no hole, and is that of the depth of r²SCAN's 1s level, for the metals too. A shift with the hole comes from the cost in total energy of taking an electron from one atom's O 1s, In 3d, Ga 2p or Zn 2p shell and out of the cell, while the valence electrons relax, without spin, and the atoms and the other core electrons are held. That cost less the 1s level's depth is set against its mean over eight O, or two atoms of that metal, drawn at random from the perfect cell, and the difference is added to the initial-state shift. A defect's cell is aligned with the perfect one on the levels of the half of the atoms that lie furthest from the defect. The atoms described are any hydroxyl's O, the nearest metal to any H on metal and, where electrons are trapped, the nearby metal or pair of metals whose spheres gain most s electrons in r²SCAN. Beside an H, those must also match the metals that hold the electrons in our DFT code. If that leaves no O or no metal, the most changed one is added, which is that within 4 Å whose 1s level the defect moves most, up or down. In, Ga and Zn count as bonded to O within 2.65, 2.35 and 2.5 Å, and to H within 2.45, 2.2 and 2.25, and H to O within 1.3.", "film's_making": "The film is modelled by 7 cubic, periodic and stoichiometric cells of 177 atoms, with no surface and no hydrogen of their own. A learned potential cooled each from a melt, at 30 K/ps from 1,900 to 700 K, at no pressure. Most compositions were cooled more slowly, but those like this one then tend to crystallise. 1 more of this film's cells was dropped for beginning to crystallise. r²SCAN relaxed the cells to zero pressure, though a cube keeps a shear stress of about 1 GPa, and aged them: it put a vacancy (neutral, and +2) or a proton at each O, or a hydride beside each metal atom, relaxed, undid that and relaxed again, and kept any form that was over 0.04 eV lower with no O–O or metal–metal bond. A wider search can still find lower ones. A sputtered or ALD film isn't made so, and its structure may differ.", "known_errors": "An initial-state shift can have the wrong sign beside a defect: in our first 450 or so defects, r²SCAN's hole added 0.4 to 1.0 eV at a hydroxyl, and took 0.3 to 1.0 eV from a metal with trapped electrons, 0.2 ± 0.1 from a hydride's metal and 0.1 ± 0.2 from an O beside a vacancy. Beside a charged defect that was alone, with no free carriers, the shifts would be roughly 0.2 eV higher for each positive charge and lower for each negative one, which can be 100% of them, and that isn't added. The few drawn atoms leave the zero of the shifts with a hole unsure by about 0.04 eV, or 8% of a shift of 0.5 eV. In five defects' cells, a cutoff of 600 eV or four k-points moved r²SCAN's shifts by at most 0.01 eV, or 2% of their mean size. Between gases, such shifts were within about 5% of those of PySCF with all electrons, though each metal had only two or three gases. No larger cell was tried, and no second code has repeated a film.", "lab_check": "Against hydroxyls' measured O 1s shifts in eight crystalline hydroxides and oxyhydroxides, r²SCAN's were 14% (0.16 eV) off on average, mostly too small, which passes our bar of 25%. LAK's and HSE06's were 12% off. In amorphous InGaZnO₄, ZnGa₂O₄ and ZnAl₂O₄, seven separations of O 1s from a metal's line, less the same in that metal's own oxide, were 92% (0.23 eV) off in r²SCAN, which misses that bar, though the sources themselves scatter by 0.1 to 0.3 eV. The shifts of metal–metal bonds in GaSe and InSe had the right sign and were 33% too small, but are too few for a test. No shift at a vacancy or a hydride was checked.", "series": "XPS shifts: oxygen vacancies in amorphous In–Ga–Zn oxide (In:Ga:Zn = 10:1:1)", "cell": {"name": "cell 5, site 167", "atoms_with_no_defect": "In60 Ga6 Zn6 O105", "side_Å": 13.35, "film's_density_g/cm³": 6.57}, "charge": "+2", "metals_about_the_vacant_site_in_the_perfect_film": "In2Zn", "atoms_within_4_Å_of_the_defect_or_described_below,_by_their_numbers_in_this_cell,_xyz_in_Å": "the vacant site: 0.00 0.00 0.00; O 117: 0.52 -0.40 1.91; In 59: -1.82 -1.43 -0.61; Zn 67: 0.37 0.45 -2.41; In 6: 1.81 1.24 1.35; O 139: 0.54 2.64 0.42; O 111: -1.12 -0.68 -2.53; O 81: 1.66 -1.04 -2.48; O 113: -2.37 -1.80 1.39; O 108: 3.20 -0.23 0.80; In 32: 2.88 -1.49 -0.80; O 126: -3.28 0.12 -0.63; O 100: 1.24 2.05 -2.34; O 128: -0.57 -3.12 -1.15; O 88: -1.59 1.47 2.59; In 7: 1.40 -2.11 2.52; In 53: -1.22 3.17 1.35; O 172: 2.17 -2.92 0.70; In 9: -0.12 0.39 3.78; In 42: -3.05 -0.03 2.38; Ga 65: -3.22 1.90 -1.11; In 14: 0.15 -2.51 -3.10", "about_this_form": ["This form is a minimum in r²SCAN, but not in HSE06. Relaxing it in HSE06 in our DFT code led to another structure, with a move of 0.7 Å and a formation energy about 0.1 eV lower. All values here, HSE06's included, are at r²SCAN's structure.", "A wider search in r²SCAN has since found a lower form at this site and charge.", "The film doesn't go back once this defect is undone, so its changes include a lasting rearrangement."], "atoms": [{"line": "O 1s of atom 111", "is": "the most changed O within 4 Å", "neighbours_(and_how_many_O_each_metal_has)": "Zn at 1.88 Å (3 O), In at 2.18 Å (5 O), In at 2.29 Å (6 O), In at 2.36 Å (6 O)", "from_the_defect_Å": 2.85, "in_the_perfect_film": "Zn at 2.02 Å (5 O), In at 2.12 Å (6 O), In at 2.12 Å (5 O), In at 2.33 Å (6 O)", "moved_from_there_Å": 0.21, "initial-state_shift_in_r²SCAN_eV": 0.41, "of_which_the_change_from_the_perfect_film_eV": 0.66, "shift_with_the_hole_eV": {"r²SCAN": 0.31, "LAK": 0.3, "HSE06": 0.3}}, {"line": "Zn 2p of atom 67", "is": "the most changed metal within 4 Å", "neighbours": "O at 1.81, 1.88 and 1.98 Å; nearest metal In at 2.94 Å", "from_the_defect_Å": 2.48, "in_the_perfect_film": "O at 1.90, 1.94, 2.02, 2.19 and 2.23 Å; nearest metal In at 2.93 Å", "moved_from_there_Å": 0.61, "initial-state_shift_in_r²SCAN_eV": 0.85, "of_which_the_change_from_the_perfect_film_eV": 1.21, "shift_with_the_hole_eV": {"r²SCAN": 0.59, "LAK": 0.56, "HSE06": 0.62}}], "other_atoms_within_4_Å": {"columns": "the atom (and its neighbours), its distance from the defect in Å, its initial-state shift in r²SCAN, and the change in that from the perfect film, in eV", "rows": ["O 117 (In3) 2.02 0.01 0.47", "In 59 (5 O, was 6 O) 2.39 0.32 0.27", "In 6 (5 O) 2.58 -0.04 -0.13", "O 139 (In3) 2.73 -0.10 -0.06", "O 81 (In3Zn) 3.16 0.47 0.42", "O 113 (In3, was In4) 3.29 0.29 -0.01", "O 108 (In2Zn, was In3Zn) 3.31 -0.04 -0.50", "In 32 (4 O, was 5 O) 3.34 0.54 -0.12", "O 126 (In2Ga) 3.34 -0.01 0.35", "O 100 (In2Zn, was In3Zn) 3.34 -0.26 -0.38", "O 128 (In4) 3.37 0.49 0.05", "O 88 (In4) 3.37 0.04 0.03", "In 7 (5 O) 3.57 0.28 0.10", "In 53 (5 O) 3.66 -0.07 -0.12", "O 172 (In4) 3.70 0.41 -0.23", "In 9 (6 O) 3.80 -0.15 0.29", "In 42 (5 O) 3.87 0.17 -0.07", "Ga 65 (4 O) 3.90 -0.21 0.10", "In 14 (6 O) 3.99 0.33 0.12"]}, "initial-state_shifts_in_r²SCAN_of_the_cell's_104_O": {"mean_change_from_the_perfect_film_of_the_11_within_4_Å_eV": 0.07, "greatest_eV": {"here": 0.68, "at_the_same_sites_in_the_perfect_film": 0.67}, "number_over_+0.8_eV": {"here": 0, "at_the_same_sites_in_the_perfect_film": 0}}, "rough_addition_to_the_shifts_beside_the_defect_if_it_were_alone,_with_no_background_or_free_carriers,_as_a_point_charge_in_the_film's_calculated_static_permittivity_eV": 0.34, "mean_seconds_for_one_hole_on_16_vCPUs,_with_the_last_two_starting_from_r²SCAN's_orbitals": {"the start in PBEsol": 226, "r²SCAN": 395, "LAK": 500, "HSE06": 2320}, "run_times": ["r²SCAN ground state, with core levels and field gradients, in VASP, 2 runs (176 to 177 atoms): 796 to 831 s each on 16 vCPUs (AMD EPYC).", "single points with a core hole in r²SCAN, then LAK, then HSE06, in VASP, 2 runs (176 atoms): 2,962 to 3,922 s each on 16 vCPUs (Intel Xeon).", "LAK ground state, with core levels and field gradients, in VASP (176 atoms): 1,001 s on 16 vCPUs (AMD EPYC).", "HSE06 ground state, with core levels and field gradients, in VASP (176 atoms): 4,059 s on 16 vCPUs (AMD EPYC)."]}